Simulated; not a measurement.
{"formula": "SrO", "space_group": "Fm-3m", "property": "the band gap in LAK, TASK, mTASK or HLE17, semilocal stand-ins for a hybrid", "method": {"name": "a meta-GGA made for gaps, starting from the crystal as relaxed in r²SCAN", "program": "VASP 6.6.1", "settings": {"functional": "mTASK"}, "run_in": "mTASK", "in_general": "Each meta-GGA is self-consistent on the ground state's structure and magnetic order, without spin–orbit coupling. In our tests against measured gaps, mean errors for s–p semiconductors and wide-gap insulators were: TASK +0.1 and −0.5 eV, mTASK +0.4 and +0.5, LAK −0.2 and −2.4, HLE17 −0.3 and −1.7, and r²SCAN −0.6 and −2.5. All were low for oxides with empty d shells, and TASK averaged −0.7 in oxides and fluorides. VASP gives the levels, and our own scripts find the band edges. Any check in GPAW calls Libxc through a wrapper of our own for LAK and HLE17, and makes some of its PAW files afresh."}, "structure": {"cell": {"a": 5.16}, "sites": [["Sr", "4a", 0, 0, 0], ["O", "4b", 0.5, 0.5, 0.5]], "relaxed_in": "r²SCAN", "starting_structure": "a measured one from the Crystallography Open Database"}, "values": {"band_gap_in_mTASK_in_eV": 5.45, "excess_of_the_least_direct_gap_over_the_band_gap_in_mTASK_in_eV": 0.08}, "notes_on_the_results": {"notes": ["Band gap in mTASK, by VASP, on the structure that r²SCAN gave: 5.45 eV, indirect, from Γ to X. The least direct gap is 5.53 eV, at X.", "Band gap in r²SCAN itself, by our DFT code in the ground state: 3.80 eV, indirect, from Γ to X."]}, "run_times": {"this_calculation": ["VASP, mTASK ground state and band-edge search (2 atoms, 7×7×7 k-mesh): 26 s on 16 vCPUs (AMD EPYC)."]}}